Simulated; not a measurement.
{"guest": "O", "face": "ZrSi₂(021)", "about": "O on the face and between the atoms under it. That bears on whether it gathers at the face of a growing film of ZrSi2, or is buried in it. The face was cut from the crystal with a = 3.70, b = 14.79, c = 3.67 Å, with Si outermost.", "coverage": "3 O atoms in the cell, or 4.9 on each nm². One goes under the face while the others stay on their sites.", "method": "Plane-wave PAW DFT in VASP 6.6.1, with its usual datasets at 450 eV. rev-vdW-DF2 made the structures, from the proposals of the learned potential PET-MAD. RPBE, BEEF-vdW and r²SCAN+rVV10 are single points on those, with all lengths scaled to each one's own lattice. The face is an ideal one, in a small cell with no other defect, and energies are electronic unless they say otherwise. The slab is Zr16Si32, 12.2 Å thick with its lowest 16 atoms held, in a cell of 0.61 nm² by 25.7 Å. Its k-mesh is 3×3 for structures and 4×5 shifted for energies, which are extrapolated from a Gaussian smearing of 0.2 eV, and have a dipole correction. The slab's runs have no spin, and each state was tested for a magnet from one start in rev-vdW-DF2. Against rev-vdW-DF2's, lengths are +0.7% in RPBE, +0.0% in BEEF-vdW, -0.2% in r²SCAN+rVV10. A depth is measured from the surface that a ball of radius 4 Å traces as it rolls over the film's nuclei. An atom is on the face where that is negative, shallow down to 2.58 Å, and deep from there to 5.16 Å.", "search": "PET-MAD relaxed 64 layers on the lone atom's sites, and DFT 2 of them. The layer is the lowest whose atoms all stay apart and on the face. The atom that goes under is PET-MAD's most weakly bound, among those whose removal moves no other by over 0.9 Å, if there are any. PET-MAD relaxed 480 starts of that atom, on the face and under it, and found 118 minima that leave the other atoms on their sites. DFT relaxed the lowest few of each zone, and also started in up to three shallow holes where PET-MAD has no minimum. A zone's state is the lowest that ended there. Any structure in which whole planes of the film had slid was set aside, even if lower, since these values are for the unfaulted film. PET-MAD then tried 96 bands between near minima, and 48 pushes of the atom. A top is the highest saddle that DFT converged on the lowest route that was found between two states, and was followed down on both sides. A route may begin at any site on the face whose depth is less than −0.8 Å, since moves along the face are taken to be easier. A lower state or route may exist, and a hop this near the face needn't have the bulk's barrier. Last, as a test, each buried state with a film atom over 0.6 Å off its clean site was shaken at random, by about 0.08 Å an atom, and relaxed again. One such shake can miss an unstable state.", "known_errors": ["Our check against measurements, mostly quoted ones, had only lone atoms in pure metals, with no halogen and only two on a lattice site. It added the interstitials' zero-point energies. For the deepest H's energy against the enthalpy of solution in the bulk, in 14 cases (H), rev-vdW-DF2 was off by a mean 0.11 eV (24% of their mean size), and by 21% in the changes between them, which met our mark. The first figure is 42% in RPBE, 52% in BEEF-vdW and 23% in r²SCAN+rVV10. For the face's state against the deepest, beside the enthalpy of segregation, in 15 cases (C, S, Si and H), rev-vdW-DF2 was off by a mean 0.29 eV (23% of their mean size), and by 56% in the changes between them, which missed our mark. The first figure is 25% in RPBE, 25% in BEEF-vdW and 30% in r²SCAN+rVV10. Those on a lattice site were off by 0.70 eV (50%) and 0.75 eV (79%), against measurements that we had marked beforehand as weak.", "For the barriers against measured ones, most of which are of diffusion in the bulk and were set beside the inner hop's, in 15 cases (C, H, N and O), rev-vdW-DF2 was off by a mean 0.24 eV (18% of their mean size), and by 34% in the changes between them, which missed our mark. The first figure is 17% in RPBE, 19% in BEEF-vdW and 19% in r²SCAN+rVV10.", "In random samples, the differences between a case's states and tops moved by a mean 0.01 eV (1% of their mean size) and at most 0.10 eV, in 174 cases, with two more k-points each way in rev-vdW-DF2. Lone atoms' formation energies then moved by a mean 0.01 eV (1% of their mean size) and at most 0.14 eV, in 171 cases. The Bader charges' grid wasn't tested.", "Our DFT code, a second code with its own datasets, differed on the energies between states and tops by a mean 0.02 eV (1% of their mean size) and at most 0.14 eV, in 122 cases, and in r²SCAN+rVV10 by a mean 0.02 eV (1% of their mean size) and at most 0.15 eV, in 122 cases. It didn't repeat the formation energies.", "On lattice sites, a larger slab moved those differences in rev-vdW-DF2 by a mean 0.11 eV (13% of their mean size) and at most 0.53 eV, in 18 cases, and the formation energies by a mean 0.09 eV (5% of their mean size) and at most 0.59 eV, in 20 cases.", "Between the atoms, a larger slab moved those differences in rev-vdW-DF2 by a mean 0.08 eV (4% of their mean size) and at most 0.37 eV, in 9 cases, and the formation energies by a mean 0.05 eV (4% of their mean size) and at most 0.20 eV, in 9 cases.", "With three times the starts, on the same potential, 1 of 119 states and 1 of 15 tops were new or over 0.05 eV lower."], "states": {"on the face": {"mean_formation_energy_eV": {"from": "H2O less H2, in the gas", "rev-vdW-DF2": -1.3, "RPBE": -0.94, "BEEF-vdW": -1.2, "r²SCAN+rVV10": -1.32, "range": "0.38 eV, 32% of their mean size", "signs": "agree"}, "in_rev-vdW-DF2": {"depth_Å": -1.42, "height_over_the_clean_face's_outermost_atoms_Å": 0.57, "nearest_neighbours_Å": {"Si": [1.64], "Zr": [2.06]}, "nearest_other_guest_Å": 2.8, "bader_charge_e": -1.36, "largest_move_of_a_film_atom_Å": 0.35, "strain_energy_of_the_film_without_its_guests_on_the_structures_mesh_eV": 0.97, "wavenumbers_cm-1": "204 427 683", "it_and_its_neighbours_Å": "O 0.00 0.00 0.57; Si -1.21 -0.28 -0.51; Zr 1.52 0.20 -0.82; O 2.44 -1.36 0.47; O -0.77 3.56 0.59"}}, "shallow": {"energy_over_that_on_the_face_eV": {"rev-vdW-DF2": 1.02, "RPBE": 1.23, "BEEF-vdW": 1.17, "r²SCAN+rVV10": 1.04, "range": "0.21 eV, 19% of their mean size", "signs": "agree"}, "in_rev-vdW-DF2": {"depth_Å": 1.88, "height_over_the_clean_face's_outermost_atoms_Å": -2.77, "nearest_neighbours_Å": {"Si": [1.67], "Zr": [2.16, 2.26]}, "nearest_other_guest_Å": 3.79, "bader_charge_e": -1.51, "largest_move_of_a_film_atom_Å": 0.5, "strain_energy_of_the_film_without_its_guests_on_the_structures_mesh_eV": 1.46, "wavenumbers_cm-1": "230 432 667", "it_and_its_neighbours_Å": "O 0.00 0.00 -2.77; Si -1.20 -0.20 -3.90; Zr -0.12 0.22 -0.62; Zr 1.59 0.43 -4.30; O -0.05 2.12 0.48; O -1.63 -0.27 0.64"}}, "deep": {"energy_over_that_on_the_face_eV": {"rev-vdW-DF2": 1.75, "RPBE": 1.95, "BEEF-vdW": 1.9, "r²SCAN+rVV10": 1.79, "range": "0.20 eV, 11% of their mean size", "signs": "agree"}, "in_rev-vdW-DF2": {"depth_Å": 3.04, "height_over_the_clean_face's_outermost_atoms_Å": -4.01, "nearest_neighbours_Å": {"Si": [1.66], "Zr": [2.12, 2.21]}, "nearest_other_guest_Å": 4.62, "bader_charge_e": -1.5, "largest_move_of_a_film_atom_Å": 0.71, "strain_energy_of_the_film_without_its_guests_on_the_structures_mesh_eV": 1.9, "wavenumbers_cm-1": "221 395 716", "it_and_its_neighbours_Å": "O 0.00 0.00 -4.01; Si 1.47 -0.27 -3.30; Zr -1.27 1.58 -4.60; Zr -0.38 -2.11 -4.56; O 2.19 2.40 0.50; O 0.59 0.03 0.58"}}}, "barriers": {"rates": "By transition-state theory for one atom, at kT/h over the highest in free energy of the top and the two states, with no tunnelling or count of equivalent paths. Only that atom vibrates, harmonically and as in rev-vdW-DF2, with modes under 50 cm⁻¹ raised to that. At a top it has the two modes across its own motion.", "°C": [200, 300, 400], "from the face to the shallow state": {"route": "PET-MAD's route has 4 saddles, of which DFT tried the highest 3. DFT tried the tops of 2 routes.", "inward": {"barrier_eV": {"rev-vdW-DF2": 1.71, "RPBE": 1.92, "BEEF-vdW": 1.9, "r²SCAN+rVV10": 1.88, "range": "0.21 eV, 11% of their mean size"}, "rev-vdW-DF2_zero_point_change_to_the_top_eV": -0.03, "rev-vdW-DF2_prefactor_at_300_°C_per_s": "6.4e+12", "log10_rate_constant_per_s": {"rev-vdW-DF2": [-5.1, -2.0, 0.3], "RPBE": [-7.4, -3.8, -1.3], "BEEF-vdW": [-7.1, -3.6, -1.1], "r²SCAN+rVV10": [-6.9, -3.5, -1.0], "range": [2.3, 1.8, 1.6]}}, "outward": {"barrier_eV": {"rev-vdW-DF2": 0.69, "RPBE": 0.69, "BEEF-vdW": 0.73, "r²SCAN+rVV10": 0.84, "range": "0.15 eV, 20% of their mean size"}, "rev-vdW-DF2_zero_point_change_to_the_top_eV": -0.03, "rev-vdW-DF2_prefactor_at_300_°C_per_s": "7.0e+12", "log10_rate_constant_per_s": {"rev-vdW-DF2": [5.8, 7.1, 8.0], "RPBE": [5.8, 7.1, 7.9], "BEEF-vdW": [5.4, 6.7, 7.6], "r²SCAN+rVV10": [4.2, 5.7, 6.8], "range": [1.6, 1.4, 1.2]}}, "top_in_rev-vdW-DF2": {"depth_Å": 1.4, "height_over_the_clean_face's_outermost_atoms_Å": -2.33, "nearest_neighbours_Å": {"Si": [1.78, 1.94, 2.2], "Zr": [2.21]}, "nearest_other_guest_Å": 3.44, "bader_charge_e": -1.59, "largest_move_of_a_film_atom_Å": 0.8, "strain_energy_of_the_film_without_its_guests_on_the_structures_mesh_eV": 2.23, "wavenumbers_cm-1": "318 519", "it_and_its_neighbours_Å": "O 0.00 0.00 -2.33; Si -0.78 0.53 -3.84; Si 1.85 -0.60 -2.33; Si -1.38 -1.66 -1.91; Zr 0.05 1.01 -0.36; O 0.25 2.89 0.55; O -1.48 0.36 0.76"}, "minima_on_its_two_sides_in_rev-vdW-DF2": {"outer": {"is": "shallow", "depth_Å": 1.08, "eV_against_the_top_on_the_structures_mesh": -0.42}, "inner": {"is": "shallow", "depth_Å": 1.88, "eV_against_the_top_on_the_structures_mesh": -0.67}}}, "from the shallow state to the deep state": {"route": "PET-MAD's route has 4 saddles, of which DFT tried the highest 3. DFT tried the tops of 2 routes.", "inward": {"barrier_eV": {"rev-vdW-DF2": 1.25, "RPBE": 1.22, "BEEF-vdW": 1.24, "r²SCAN+rVV10": 1.34, "range": "0.12 eV, 10% of their mean size"}, "rev-vdW-DF2_zero_point_change_to_the_top_eV": -0.02, "rev-vdW-DF2_prefactor_at_300_°C_per_s": "7.3e+12", "log10_rate_constant_per_s": {"rev-vdW-DF2": [-0.3, 2.1, 3.7], "RPBE": [0.1, 2.3, 3.9], "BEEF-vdW": [-0.1, 2.2, 3.8], "r²SCAN+rVV10": [-1.2, 1.3, 3.0], "range": [1.3, 1.0, 0.9]}}, "outward": {"barrier_eV": {"rev-vdW-DF2": 0.53, "RPBE": 0.51, "BEEF-vdW": 0.51, "r²SCAN+rVV10": 0.59, "range": "0.08 eV, 15% of their mean size"}, "rev-vdW-DF2_zero_point_change_to_the_top_eV": -0.02, "rev-vdW-DF2_prefactor_at_300_°C_per_s": "6.9e+12", "log10_rate_constant_per_s": {"rev-vdW-DF2": [7.4, 8.4, 9.1], "RPBE": [7.7, 8.6, 9.2], "BEEF-vdW": [7.6, 8.6, 9.2], "r²SCAN+rVV10": [6.7, 7.8, 8.6], "range": [1.0, 0.8, 0.6]}}, "top_in_rev-vdW-DF2": {"depth_Å": 2.43, "height_over_the_clean_face's_outermost_atoms_Å": -3.49, "nearest_neighbours_Å": {"Si": [1.66, 2.09], "Zr": [2.09]}, "nearest_other_guest_Å": 4.22, "bader_charge_e": -1.54, "largest_move_of_a_film_atom_Å": 0.75, "strain_energy_of_the_film_without_its_guests_on_the_structures_mesh_eV": 2.01, "wavenumbers_cm-1": "244 730", "it_and_its_neighbours_Å": "O 0.00 0.00 -3.49; Si 0.95 1.35 -3.31; Zr -0.76 -1.56 -4.65; Si 0.28 -1.27 -1.85; O 1.82 3.11 0.51; O 0.24 0.71 0.67"}, "minima_on_its_two_sides_in_rev-vdW-DF2": {"outer": {"is": "shallow", "depth_Å": 1.77, "eV_against_the_top_on_the_structures_mesh": -0.59}, "inner": {"is": "deep", "depth_Å": 3.05, "eV_against_the_top_on_the_structures_mesh": -0.51}}}}, "run_times": ["rev-vdW-DF2 single points on a crystal at several volumes in VASP (6 atoms): 877 s on 16 vCPUs (AMD EPYC).", "RPBE single points on a crystal at several volumes in VASP (6 atoms): 248 s on 16 vCPUs (Intel Xeon).", "BEEF-vdW single points on a crystal at several volumes in VASP (6 atoms): 932 s on 16 vCPUs (Intel Xeon).", "r²SCAN+rVV10 single points on a crystal at several volumes in VASP (6 atoms): 2,069 s on 16 vCPUs (AMD EPYC).", "a search with the learned potential PET-MAD, 9 runs (48 to 51 atoms): 15 to 3,085 s each on 16 vCPUs (AMD EPYC, Intel Xeon).", "rev-vdW-DF2 relaxation of a slab in VASP, with the learned potential PET-MAD choosing the steps, 19 runs (48 to 51 atoms): 284 to 4,364 s each on 16 vCPUs (AMD EPYC, Intel Xeon).", "rev-vdW-DF2 single point on a slab in VASP, with Bader's charges by critic2, 8 runs (48 to 51 atoms): 322 to 576 s each on 16 vCPUs (AMD EPYC, Intel Xeon).", "RPBE, BEEF-vdW and r²SCAN+rVV10 single points on a slab in VASP, 6 runs (48 to 51 atoms): 1,363 to 2,312 s each on 16 vCPUs (AMD EPYC, Intel Xeon).", "rev-vdW-DF2 test for spin in VASP (48 atoms): 939 s on 16 vCPUs (AMD EPYC).", "rev-vdW-DF2 test for spin, force constants of a guest, and single point without it in VASP, 5 runs (51 atoms): 1,233 to 2,326 s each on 16 vCPUs (AMD EPYC, Intel Xeon).", "rev-vdW-DF2 search for a saddle in VASP, with the learned potential PET-MAD choosing the steps, 11 runs (51 atoms): 617 to 1,393 s each on 16 vCPUs (AMD EPYC, Intel Xeon).", "rev-vdW-DF2 relaxations from a saddle's two sides in VASP, with the learned potential PET-MAD choosing the steps, 3 runs (51 atoms): 1,536 to 2,101 s each on 16 vCPUs (AMD EPYC).", "rev-vdW-DF2 band between two minima in VASP, with the learned potential PET-MAD choosing the steps (51 atoms): 858 s on 32 vCPUs (AMD EPYC).", "rev-vdW-DF2 relaxation of a molecule, and its single points in four functionals, in VASP, 2 runs (2 to 3 atoms): 132 to 209 s each on 16 vCPUs (AMD EPYC)."]}